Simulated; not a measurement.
{"formula": "SrCa3Co", "space_group": "P2_1/m", "property": "magnetic ground state among collinear orders", "method": {"name": "r²SCAN", "program": "dft", "known_error": "On metals of V to Ni other than oxides and halides in our tests, it told rightly whether a magnet has a net moment or is an antiferromagnet in 82 of 96, made strong magnets' net moments 14% too large on average, and gave moments to 13 of 22 that have no magnetic order. Its competing phases and elements may have used any of our builds. Put on one zero, their energies agreed within 0.13 meV per atom in nine of ten, but about one magnetic run in fifty ended in another state."}, "notes": ["The moments are spins alone, and a site's is that within a sphere whose radius is about 0.4 of its atom's shortest bond.", "A label such as Ca1 counts that element's sites, in the structure's order.", "r²SCAN puts the magnetic metals Cr, Fe and Co too low in energy beside many of their compounds, so one that has been made can seem unstable, most of all where that element is among its competing phases.", "Plain r²SCAN's moments in the antiferromagnetic metals that we tested were about right where the measured ones are large, but 1 to 2 μB too high where those are about 2 μB or less. Plain r²SCAN also gives moments, small or large, to many metals that have no magnetic order."], "caution": "Some of these results are doubtful; see the notes after them.", "structure": {"cell": {"a": 10.043, "b": 4.088, "c": 10.139, "beta": 112.2}, "sites": [["Sr", "2e", 0.139, 0.25, 0.4112], ["Ca", "2e", 0.2362, 0.25, 0.8277], ["Ca", "2e", 0.5006, 0.25, 0.2644], ["Ca", "2e", 0.8316, 0.25, 0.9103], ["Co", "2e", 0.5415, 0.25, 0.9837]], "relaxed_in": "r²SCAN", "starting_structure": "a calculated one from the Alexandria database"}, "values": {"magnetic_order": "antiferromagnetic", "kind_of_order_is_decided_in_this_method": true, "net_moment_μB_per_formula_unit": 0.0, "site_moments_μB": {"Ca1": [0.06, -0.06], "Ca2": [0.04, -0.04], "Co": [1.78, -1.78]}}, "ground_state": {"method": "r²SCAN", "program": "dft", "energy_above_hull_meV_per_atom": 103}, "notes_on_the_results": {"notes": ["By their coarse meshes of k-points, the list's energies can be several meV off.", "Spins are parallel out to 8.18 Å, and opposed in all of the Co–Co pairs at 9.32 Å and in none at 9.74 Å. The spins form alternating (102) layers, 3.7 Å apart.", "This is the lowest state found from ten collinear starts. The list's distances and energies, per Co, are from rougher runs with fewer k-points, on the structure relaxed from parallel spins. With the two compared states relaxed and with the full k-points, this state lies 32 meV per Co below parallel spins. The list leaves out further states, from +156 up."]}}